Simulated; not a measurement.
{"formula": "Ca8PdGa2", "space_group": "C2/m", "property": "plasma frequency and Fermi velocity", "method": {"name": "r²SCAN", "program": "The DFT code and BoltzTraP2 26.3.1", "known_error": "In our tests on 28 metals, its plasma frequencies missed the measured ones by 13% in the median and were mostly too high, most of all in the magnets Fe and FeSn, at 1.7 and 2.6 times the measured."}, "notes": ["BoltzTraP2 interpolated the bands from 4016 irreducible k-points. The sums over the Fermi surface are at 300 K, without spin–orbit coupling. The plasma frequency is Drude's, unscreened. All electrons are taken to have one mean free path λ, which isn't calculated. Correlations that make electrons heavier are left out."], "values": {"plasma_frequency_eV": 2.04, "rms_fermi_velocity_1e5_m_per_s": 2.58, "resistivity_times_mean_free_path_1e-16_ohm_m2": 33.3, "lowest_plasma_frequency_eV": 1.8, "highest_plasma_frequency_eV": 2.21, "resistivity_times_mean_free_path_along_best_axis_1e-16_ohm_m2": 28.8, "resistivity_times_mean_free_path_along_worst_axis_1e-16_ohm_m2": 40.5}, "structure": {"cell": {"a": 18.559, "b": 5.22, "c": 7.178, "beta": 107.08}, "sites": [["Ca", "4i", 0.0958, 0, 0.4371], ["Ca", "4i", 0.1611, 0, 0.9601], ["Ca", "4i", 0.2924, 0, 0.6919], ["Ca", "4i", 0.4698, 0, 0.2045], ["Pd", "2a", 0, 0, 0], ["Ga", "4i", 0.3157, 0, 0.2886]], "relaxed_in": "r²SCAN", "starting_structure": "a calculated one from the Alexandria database"}, "ground_state": {"method": "r²SCAN", "program": "dft", "energy_above_hull_meV_per_atom": 44, "magnetic_order": "none"}, "notes_on_the_results": {"notes": ["The plasma frequency is 2.21 eV at 21° from [10−1], 2.10 along b and 1.80 at 28° from [101], with a root mean square of 2.04. On their own k-mesh, these sums have 0.72 states per eV and atom at the Fermi level.", "The resistivity times λ is 28.8 × 10⁻¹⁶ Ω m² at 22° from [10−1], 32.7 along b and 40.5 at 27° from [101], with a harmonic mean of 33.3."]}, "run_times": {"this_property": ["r²SCAN single point with band energies, 10 runs (11 atoms, 144 k-points): from 12 s (bands at 70 k-points) to 69 s (bands at 2,008 k-points) on 16 vCPUs (AMD EPYC), summing to 5.8 min.", "BoltzTraP2, band interpolation and Boltzmann transport, 4 runs (11 atoms): from 2 s (6 bands, 70 irreducible k-points) to 8 s (7 bands, 1,403 irreducible k-points) on 4 vCPUs (Intel Xeon), summing to 15 s.", "BoltzTraP2, band interpolation and Boltzmann transport (11 atoms, 7 bands, 4,016 irreducible k-points): 49 s on 32 vCPUs (AMD EPYC).", "Together these used 2.0 vCPU-hours."]}}